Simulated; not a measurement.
{"material": "IrSi on β-Ga₂O₃(100)", "family": "contacts to zinc oxide and gallium oxide", "design": {"semiconductor": "beta-Ga2O3", "face": "(100)", "contact": "IrSi"}, "name": "IrSi on β-Ga₂O₃(100)", "semiconductor": "beta-Ga2O3", "semiconductor_face": "(100)", "contact": "IrSi", "contact_structure": "MnP type", "contact_space_group": "Pnma", "spin": "none, so any magnetic order is left out", "terminating_element": null, "segregated_element": null, "method": "Periodic cells of alternating semiconductor and contact, each with two interfaces and its own orientation of the contact, which takes the strain. The learned potential PET-MAD chose each cell's endings and arrangement. The DFT code then relaxed all but the semiconductor's middle in r²SCAN (PAW, 480 eV). A barrier joins r²SCAN's Fermi level to the bulk's HSE06 band edges through the electrostatic potential in that middle. It and the interface energy are means of the cell's two interfaces. The interface energy is against the bulk semiconductor and the strained contact, whose strain energy is the learned potential's, at the chemical potentials given, which are in the middle of any range that is left free, and against the pure element for any added atoms. That with no reservoir has each cell at the potentials that favour it least, of those that the two crystals allow. A relaxation has settled once its forces are under 0.12 eV/Å and the next step promises under 0.03 eV, or once they are under 0.35 eV/Å and two steps have gained under 0.03 eV.", "check_against_measurements": {"summary": "This method failed its comparison with measurements on such contacts. Against published electron barriers of 28 contacts on ZnO and β-Ga₂O₃, it was 0.57 eV off (root mean square), and 0.28 eV too low on average. The difference between two contacts was 0.75 eV off, which is worse than the 0.25 eV of predicting none, as it makes barriers vary with the metal far more than measured ones do. Compounds and interface energies are unchecked. That comparison came before the search was made to favour stoichiometric faces, and a rerun of most of its cases was still worse than predicting none. The calculated gaps of ZnO and β-Ga₂O₃ are only 2.50 and 4.19 eV, against a measured 3.35 (as quoted in Allen's thesis, University of Canterbury, 2008) and 4.88 (as quoted by Mock et al., Physical Review B 96, 245205, 2017), so hole barriers are probably too low. So these values are this method's, and aren't known to be a real contact's.", "properties": {}}, "notes": ["every interface is clean and at 0 K; the search lets the outer 3 to 4 Å of each crystal mix, which for a reactive metal can take up most or all of the contact, as that may be only 11 Å thick", "the search is short and can miss the lowest arrangement, and the barriers have no image lowering or band bending", "the k-mesh is shifted to leave out the zone's centre, so states at a band's very edge aren't sampled; a negative barrier means that the Fermi level lies in the band, and its size is rough", "in choosing the cells, any more or less O than a stoichiometric face has was priced at whichever end of the semiconductor's range of chemical potentials favours it least"], "caution": "Some of these results are doubtful; see the notes after them.", "electron_barrier_eV": 0.53, "hole_barrier_eV": 3.65, "hse06_band_gap_eV": 4.19, "interface_energy_J_per_m2": 1.11, "interface_energy_with_no_reservoir_J_per_m2": 1.37, "values_are": "means over the cells", "cells_without_a_result": 0, "barrier_standard_error_eV": 0.37, "barrier_standard_error_is": "from the difference between a cell's two interfaces", "chemical_potentials_against_the_elements_eV": {"Ga": -2.61, "O": -1.74, "Ir": -0.73, "Si": -0.73}, "cells": [{"contact_face": "(010)", "contact_strains_percent": [4.8, -3.0], "area_angstrom2": 35.3, "formula": "Ga35Ir16O53Si18", "electron_barrier_eV": 0.3, "hole_barrier_eV": 3.89, "interface_energy_J_per_m2": 0.76, "rough_electron_barriers_at_the_semiconductors_upper_and_lower_faces_from_the_field_in_its_middle_eV": [1.04, -0.44], "k_mesh": [6, 4, 1], "largest_force_eV_per_angstrom": 0.109, "relaxation_settled": true, "thickest_mixed_layer_angstrom": 1.0, "contact_atoms": 34, "contact_atoms_over_3.6_angstrom_from_the_semiconductors": 18, "structure_from_the_learned_potential": {"lattice_angstrom": [[0.0, 5.808, 0.0], [-6.077, 0.0, 0.0], [-0.012, 1.876, 41.488]], "species": ["Si", "Si", "Ir", "Ir", "Ir", "Ir", "Si", "Si", "O", "Ga", "O", "Ga", "Si", "O", "O", "O", "O", "O", "Ga", "Ga", "Ga", "Ga", "O", "O", "O", "O", "Ga", "Ga", "Ga", "Ga", "O", "O", "O", "O", "O", "O", "O", "O", "Ga", "Ga", "Ga", "Ga", "O", "O", "O", "O", "Ga", "Ga", "Ga", "Ga", "O", "O", "O", "O", "O", "O", "O", "O", "Ga", "Ga", "Ga", "Ga", "O", "O", "O", "O", "Ga", "Ga", "Ga", "Ga", "O", "O", "O", "O", "O", "O", "O", "O", "Ga", "Ga", "Ga", "Ga", "O", "O", "O", "O", "Ga", "Ga", "Ga", "Ga", "O", "O", "O", "O", "Si", "O", "O", "Ga", "Si", "Si", "Ir", "Ir", "Ir", "Ir", "Si", "Si", "Ir", "Si", "Ir", "Si", "Si", "Si", "Ir", "Ir", "Ir", "Si", "Ir", "Si", "Si", "Si", "Ir", "Ir"], "cartesian_positions_angstrom": [[-0.233, 2.407, -17.327], [-2.596, 5.348, -17.336], [-4.688, 4.23, -17.187], [-4.214, 1.316, -17.033], [-1.125, 4.204, -15.932], [-1.667, 1.294, -15.794], [-3.317, 3.153, -15.563], [-5.552, 5.91, -15.476], [-3.736, 3.353, -13.889], [-0.829, 2.688, -14.084], [-5.046, 5.673, -13.812], [-1.987, 5.585, -13.828], [-4.696, 4.315, -13.0], [-5.972, 3.305, -12.654], [-4.21, 4.56, -11.418], [-1.6, 1.542, -11.041], [-4.535, 1.818, -10.981], [-1.556, 4.103, -10.87], [-0.15, 2.744, -10.804], [-2.995, 2.889, -10.699], [-4.504, 0.166, -10.124], [-1.527, -0.057, -10.054], [-6.022, 0.029, -9.126], [-3.052, 0.047, -9.041], [-6.07, 2.909, -8.919], [-3.066, 2.92, -8.841], [-1.51, 2.942, -7.835], [-4.588, 2.944, -7.804], [-6.068, 5.774, -7.055], [-3.043, 5.762, -7.05], [-1.506, 4.581, -7.061], [-4.568, 4.564, -6.997], [-1.507, 1.342, -6.929], [-4.569, 1.337, -6.91], [-3.033, 0.153, -5.086], [-0.006, 0.155, -5.078], [-3.038, 2.77, -4.931], [0.0, 2.77, -4.931], [-1.519, 1.561, -4.864], [-4.557, 1.561, -4.864], [-3.038, 4.38, -4.054], [0.0, 4.38, -4.054], [-1.519, 4.423, -3.02], [-4.557, 4.423, -3.02], [-1.519, 1.426, -2.931], [-4.557, 1.426, -2.931], [0.0, 1.469, -1.897], [-3.038, 1.469, -1.897], [-1.519, 4.288, -1.087], [-4.557, 4.288, -1.087], [0.0, 3.079, -1.02], [-3.038, 3.079, -1.02], [0.0, 5.69, -0.913], [-3.038, 5.69, -0.913], [-1.519, 4.504, 0.913], [-4.557, 4.504, 0.913], [-1.519, 1.308, 1.02], [-4.557, 1.308, 1.02], [0.0, 0.099, 1.087], [-3.038, 0.099, 1.087], [-1.519, 2.918, 1.897], [-4.557, 2.918, 1.897], [0.0, 2.961, 2.931], [-3.038, 2.961, 2.931], [0.0, 5.772, 3.02], [-3.038, 5.772, 3.02], [-4.557, 0.006, 4.054], [-1.519, 0.006, 4.054], [0.0, 2.826, 4.864], [-3.038, 2.826, 4.864], [-4.557, 1.616, 4.931], [-1.519, 1.616, 4.931], [-4.554, 4.242, 5.1], [-1.522, 4.24, 5.094], [-3.04, 3.043, 6.924], [-6.078, 3.039, 6.92], [-6.077, 5.637, 7.054], [-3.036, 5.619, 7.122], [-1.51, 4.426, 7.048], [-4.564, 4.427, 7.062], [-3.028, 1.467, 7.866], [-0.034, 1.452, 7.857], [-4.57, 1.526, 8.904], [-1.531, 1.513, 8.976], [-1.476, 4.263, 9.028], [-4.57, 4.296, 9.092], [-3.001, 4.434, 9.988], [-0.01, 4.188, 10.132], [-4.692, 1.135, 10.712], [-1.55, 1.354, 10.896], [-0.101, 0.035, 10.958], [-3.084, 0.231, 10.961], [-5.974, 2.569, 11.146], [-2.772, 3.061, 11.245], [-2.538, 3.363, 12.928], [-1.713, 1.773, 13.031], [-1.21, 4.333, 13.05], [-5.727, 2.063, 13.161], [-0.31, 4.508, 14.498], [-2.567, 1.354, 14.596], [-4.129, 3.33, 14.601], [-4.759, 0.479, 14.686], [-1.684, 3.232, 16.161], [-1.163, 0.324, 16.179], [-3.311, 5.047, 16.129], [-5.633, 2.154, 16.167], [-4.156, 3.241, 17.674], [-0.285, 4.274, 17.779], [-4.761, 0.325, 17.725], [-2.57, 1.39, 17.8], [-3.326, 5.094, 19.353], [-5.587, 2.196, 19.342], [-1.735, 3.255, 19.392], [-1.108, 0.349, 19.395], [-4.202, 3.185, 20.969], [-0.296, 4.266, 21.007], [-4.717, 0.284, 20.98], [-2.556, 1.376, 20.995], [-3.324, 5.088, 22.613], [-5.551, 2.201, 22.656], [-1.774, 3.244, 22.642], [-1.074, 0.343, 22.589]]}, "structure_relaxed_in_r2scan": {"lattice_angstrom": [[0.0, 5.808, 0.0], [-6.077, 0.0, 0.0], [0.161, 1.83, 41.536]], "species": ["Si", "Si", "Ir", "Ir", "Ir", "Ir", "Si", "Si", "O", "Ga", "O", "Ga", "Si", "O", "O", "O", "O", "O", "Ga", "Ga", "Ga", "Ga", "O", "O", "O", "O", "Ga", "Ga", "Ga", "Ga", "O", "O", "O", "O", "O", "O", "O", "O", "Ga", "Ga", "Ga", "Ga", "O", "O", "O", "O", "Ga", "Ga", "Ga", "Ga", "O", "O", "O", "O", "O", "O", "O", "O", "Ga", "Ga", "Ga", "Ga", "O", "O", "O", "O", "Ga", "Ga", "Ga", "Ga", "O", "O", "O", "O", "O", "O", "O", "O", "Ga", "Ga", "Ga", "Ga", "O", "O", "O", "O", "Ga", "Ga", "Ga", "Ga", "O", "O", "O", "O", "Si", "O", "O", "Ga", "Si", "Si", "Ir", "Ir", "Ir", "Ir", "Si", "Si", "Ir", "Si", "Ir", "Si", "Si", "Si", "Ir", "Ir", "Ir", "Si", "Ir", "Si", "Si", "Si", "Ir", "Ir"], "cartesian_positions_angstrom": [[-0.264, 2.385, -17.242], [-2.652, 5.318, -17.241], [-4.752, 4.22, -17.142], [-4.235, 1.311, -16.999], [-1.162, 4.182, -15.85], [-1.703, 1.258, -15.722], [-3.349, 3.139, -15.544], [-5.59, 5.907, -15.451], [-3.794, 3.322, -13.886], [-0.875, 2.666, -14.036], [-5.098, 5.676, -13.774], [-2.017, 5.586, -13.723], [-4.695, 4.322, -12.991], [-5.974, 3.317, -12.611], [-4.243, 4.53, -11.36], [-1.577, 1.58, -10.954], [-4.526, 1.817, -10.901], [-1.543, 4.104, -10.763], [-0.123, 2.782, -10.794], [-2.992, 2.902, -10.687], [-4.497, 0.15, -10.108], [-1.518, -0.032, -10.05], [-6.015, 0.023, -9.071], [-3.044, 0.046, -8.998], [-6.058, 2.908, -8.868], [-3.066, 2.928, -8.804], [-1.507, 2.952, -7.835], [-4.579, 2.947, -7.786], [-6.063, 5.769, -7.066], [-3.036, 5.757, -7.051], [-1.502, 4.571, -6.994], [-4.561, 4.559, -6.94], [-1.506, 1.348, -6.893], [-4.562, 1.337, -6.868], [-3.03, 0.161, -5.052], [-0.004, 0.163, -5.046], [-3.038, 2.77, -4.931], [0.0, 2.77, -4.931], [-1.519, 1.561, -4.864], [-4.557, 1.561, -4.864], [-3.038, 4.38, -4.054], [0.0, 4.38, -4.054], [-1.519, 4.423, -3.02], [-4.557, 4.423, -3.02], [-1.519, 1.426, -2.931], [-4.557, 1.426, -2.931], [0.0, 1.469, -1.897], [-3.038, 1.469, -1.897], [-1.519, 4.288, -1.087], [-4.557, 4.288, -1.087], [0.0, 3.079, -1.02], [-3.038, 3.079, -1.02], [0.0, 5.69, -0.913], [-3.038, 5.69, -0.913], [-1.519, 4.504, 0.913], [-4.557, 4.504, 0.913], [-1.519, 1.308, 1.02], [-4.557, 1.308, 1.02], [0.0, 0.099, 1.087], [-3.038, 0.099, 1.087], [-1.519, 2.918, 1.897], [-4.557, 2.918, 1.897], [0.0, 2.961, 2.931], [-3.038, 2.961, 2.931], [0.0, 5.772, 3.02], [-3.038, 5.772, 3.02], [-4.557, 0.006, 4.054], [-1.519, 0.006, 4.054], [0.0, 2.826, 4.864], [-3.038, 2.826, 4.864], [-4.557, 1.616, 4.931], [-1.519, 1.616, 4.931], [-4.586, 4.224, 5.014], [-1.535, 4.225, 5.018], [-3.089, 3.057, 6.83], [-6.101, 3.058, 6.855], [-6.113, 5.662, 6.958], [-3.101, 5.668, 6.909], [-1.57, 4.468, 7.008], [-4.596, 4.447, 7.046], [-3.123, 1.465, 7.803], [-0.079, 1.468, 7.845], [-4.62, 1.504, 8.858], [-1.622, 1.52, 8.824], [-1.614, 4.333, 8.897], [-4.568, 4.317, 9.01], [-3.046, 4.526, 10.02], [-0.097, 4.287, 9.952], [-4.788, 1.31, 10.779], [-1.556, 1.428, 10.789], [-0.172, 0.087, 10.798], [-3.08, 0.36, 10.824], [-6.242, 2.691, 10.787], [-2.738, 3.286, 11.373], [-2.378, 3.342, 13.021], [-1.766, 1.735, 13.108], [-1.054, 4.293, 13.242], [-4.838, 1.782, 13.07], [-0.132, 4.371, 14.643], [-2.382, 1.293, 14.669], [-3.927, 3.283, 14.84], [-4.605, 0.364, 14.957], [-1.528, 3.157, 16.346], [-0.997, 0.263, 16.301], [-3.105, 5.019, 16.308], [-5.493, 2.106, 16.287], [-4.019, 3.2, 17.83], [-0.112, 4.248, 17.9], [-4.613, 0.284, 17.935], [-2.437, 1.326, 17.896], [-3.192, 5.044, 19.518], [-5.441, 2.14, 19.484], [-1.581, 3.188, 19.465], [-0.993, 0.289, 19.501], [-4.05, 3.139, 21.134], [-0.162, 4.205, 21.114], [-4.611, 0.243, 21.153], [-2.422, 1.306, 21.119], [-3.186, 5.026, 22.738], [-5.438, 2.131, 22.778], [-1.603, 3.185, 22.752], [-0.979, 0.282, 22.734]]}}, {"contact_face": "(001)", "contact_strains_percent": [4.8, -6.6], "area_angstrom2": 35.3, "formula": "Ga32Ir16O48Si16", "electron_barrier_eV": 0.77, "hole_barrier_eV": 3.42, "interface_energy_J_per_m2": 1.45, "k_mesh": [6, 4, 1], "largest_force_eV_per_angstrom": 0.071, "relaxation_settled": true, "thickest_mixed_layer_angstrom": 0.0, "contact_atoms": 32, "contact_atoms_over_3.6_angstrom_from_the_semiconductors": 20, "structure_from_the_learned_potential": {"lattice_angstrom": [[0.0, 5.808, 0.0], [-6.077, 0.0, 0.0], [3.039, -0.663, 37.883]], "species": ["Si", "Si", "Si", "Si", "Ir", "Ir", "Ir", "Ir", "Si", "Si", "Ga", "O", "O", "O", "O", "Ga", "Ga", "Ga", "O", "O", "O", "O", "Ga", "Ga", "Ga", "Ga", "O", "O", "O", "O", "O", "O", "O", "O", "Ga", "Ga", "Ga", "Ga", "O", "O", "O", "O", "Ga", "Ga", "Ga", "Ga", "O", "O", "O", "O", "O", "O", "O", "O", "Ga", "Ga", "Ga", "Ga", "O", "O", "O", "O", "Ga", "Ga", "Ga", "Ga", "O", "O", "O", "O", "O", "O", "O", "O", "Ga", "Ga", "Ga", "Ga", "O", "O", "O", "O", "Ga", "Ga", "Ga", "O", "O", "O", "O", "Ga", "Si", "Si", "Ir", "Ir", "Ir", "Ir", "Si", "Si", "Si", "Si", "Ir", "Ir", "Ir", "Ir", "Si", "Si", "Si", "Si", "Ir", "Ir", "Ir", "Ir"], "cartesian_positions_angstrom": [[-3.032, 0.752, -16.105], [-6.071, 0.737, -16.076], [-1.516, 4.284, -15.391], [-4.547, 4.285, -15.388], [-6.076, 2.508, -14.389], [-3.037, 2.564, -14.243], [-6.072, 5.455, -14.004], [-3.034, 5.54, -13.918], [-1.464, 1.308, -12.911], [-4.605, 1.308, -12.912], [-3.037, 3.939, -12.039], [-4.741, 1.494, -11.248], [-1.335, 1.496, -11.247], [-4.63, 4.242, -11.025], [-1.446, 4.243, -11.024], [-6.077, 2.996, -10.738], [-4.566, 0.013, -10.029], [-1.507, 0.014, -10.029], [-3.037, 0.104, -9.076], [-6.075, 0.091, -9.03], [0.0, 2.861, -8.9], [-3.038, 2.891, -8.91], [-1.576, 2.927, -7.874], [-4.499, 2.926, -7.873], [-3.038, 5.758, -7.044], [0.0, 5.762, -7.022], [-1.512, 4.565, -7.037], [-4.564, 4.564, -7.036], [-1.512, 1.337, -6.887], [-4.564, 1.337, -6.886], [-3.038, 0.15, -5.061], [0.0, 0.153, -5.048], [-3.038, 2.77, -4.931], [0.0, 2.77, -4.931], [-1.519, 1.561, -4.864], [-4.557, 1.561, -4.864], [-3.038, 4.38, -4.054], [0.0, 4.38, -4.054], [-1.519, 4.423, -3.02], [-4.557, 4.423, -3.02], [-1.519, 1.426, -2.931], [-4.557, 1.426, -2.931], [0.0, 1.469, -1.897], [-3.038, 1.469, -1.897], [-1.519, 4.288, -1.087], [-4.557, 4.288, -1.087], [0.0, 3.079, -1.02], [-3.038, 3.079, -1.02], [0.0, 5.69, -0.913], [-3.038, 5.69, -0.913], [-1.519, 4.504, 0.913], [-4.557, 4.504, 0.913], [-1.519, 1.308, 1.02], [-4.557, 1.308, 1.02], [0.0, 0.099, 1.087], [-3.038, 0.099, 1.087], [-1.519, 2.918, 1.897], [-4.557, 2.918, 1.897], [0.0, 2.961, 2.931], [-3.038, 2.961, 2.931], [0.0, 5.772, 3.02], [-3.038, 5.772, 3.02], [-4.557, 0.006, 4.054], [-1.519, 0.006, 4.054], [0.0, 2.826, 4.864], [-3.038, 2.826, 4.864], [-4.557, 1.616, 4.931], [-1.519, 1.616, 4.931], [-4.557, 4.233, 5.047], [-1.519, 4.236, 5.061], [-3.046, 3.049, 6.887], [-6.069, 3.048, 6.887], [-6.071, 5.63, 7.038], [-3.045, 5.63, 7.038], [-4.559, 4.434, 7.021], [-1.52, 4.437, 7.043], [-2.978, 1.46, 7.874], [-0.056, 1.46, 7.875], [-1.518, 1.496, 8.912], [-4.556, 1.523, 8.9], [-4.558, 4.298, 9.028], [-1.519, 4.286, 9.075], [-3.049, 4.375, 10.028], [-6.066, 4.374, 10.028], [-4.556, 1.39, 10.738], [-6.003, 0.143, 11.027], [-3.11, 0.143, 11.028], [-5.887, 2.895, 11.246], [-3.223, 2.895, 11.246], [-1.518, 0.451, 12.039], [-6.018, 3.078, 12.908], [-3.084, 3.077, 12.908], [-1.514, 4.655, 13.918], [-4.553, 4.74, 14.005], [-1.514, 1.821, 14.231], [-4.553, 1.876, 14.384], [-3.027, 0.105, 15.388], [0.001, 0.105, 15.387], [-4.551, 3.655, 16.076], [-1.514, 3.642, 16.107], [-3.017, 1.871, 17.046], [-6.094, 1.876, 17.033], [-3.044, 4.773, 17.636], [-6.063, 4.777, 17.642], [-4.556, 0.773, 18.579], [-1.512, 0.768, 18.591], [-3.028, 2.956, 19.3], [-6.072, 2.961, 19.288], [-4.542, 4.766, 20.249], [-1.524, 4.763, 20.246], [-4.57, 1.858, 20.827], [-1.496, 1.855, 20.839]]}, "structure_relaxed_in_r2scan": {"lattice_angstrom": [[0.0, 5.808, 0.0], [-6.077, 0.0, 0.0], [3.041, -0.678, 37.735]], "species": ["Si", "Si", "Si", "Si", "Ir", "Ir", "Ir", "Ir", "Si", "Si", "Ga", "O", "O", "O", "O", "Ga", "Ga", "Ga", "O", "O", "O", "O", "Ga", "Ga", "Ga", "Ga", "O", "O", "O", "O", "O", "O", "O", "O", "Ga", "Ga", "Ga", "Ga", "O", "O", "O", "O", "Ga", "Ga", "Ga", "Ga", "O", "O", "O", "O", "O", "O", "O", "O", "Ga", "Ga", "Ga", "Ga", "O", "O", "O", "O", "Ga", "Ga", "Ga", "Ga", "O", "O", "O", "O", "O", "O", "O", "O", "Ga", "Ga", "Ga", "Ga", "O", "O", "O", "O", "Ga", "Ga", "Ga", "O", "O", "O", "O", "Ga", "Si", "Si", "Ir", "Ir", "Ir", "Ir", "Si", "Si", "Si", "Si", "Ir", "Ir", "Ir", "Ir", "Si", "Si", "Si", "Si", "Ir", "Ir", "Ir", "Ir"], "cartesian_positions_angstrom": [[-3.038, 0.72, -16.056], [-6.077, 0.742, -16.027], [-1.54, 4.319, -15.328], [-4.536, 4.318, -15.325], [-6.08, 2.551, -14.377], [-3.038, 2.59, -14.194], [-6.076, 5.457, -13.945], [-3.038, 5.567, -13.849], [-1.471, 1.312, -12.88], [-4.607, 1.312, -12.882], [-3.038, 3.94, -12.016], [-4.755, 1.509, -11.218], [-1.321, 1.509, -11.217], [-4.626, 4.23, -10.983], [-1.45, 4.23, -10.983], [-6.076, 3.006, -10.717], [-4.568, 0.016, -10.029], [-1.508, 0.016, -10.028], [-3.038, 0.106, -9.057], [-6.076, 0.083, -9.013], [0.0, 2.865, -8.872], [-3.038, 2.891, -8.888], [-1.573, 2.933, -7.867], [-4.503, 2.933, -7.867], [-3.038, 5.762, -7.047], [0.0, 5.764, -7.028], [-1.513, 4.566, -7.011], [-4.563, 4.566, -7.011], [-1.511, 1.338, -6.871], [-4.565, 1.338, -6.871], [-3.038, 0.158, -5.04], [-0.0, 0.16, -5.03], [-3.038, 2.77, -4.931], [0.0, 2.77, -4.931], [-1.519, 1.561, -4.864], [-4.557, 1.561, -4.864], [-3.038, 4.38, -4.054], [0.0, 4.38, -4.054], [-1.519, 4.423, -3.02], [-4.557, 4.423, -3.02], [-1.519, 1.426, -2.931], [-4.557, 1.426, -2.931], [0.0, 1.469, -1.897], [-3.038, 1.469, -1.897], [-1.519, 4.288, -1.087], [-4.557, 4.288, -1.087], [0.0, 3.079, -1.02], [-3.038, 3.079, -1.02], [0.0, 5.69, -0.913], [-3.038, 5.69, -0.913], [-1.519, 4.504, 0.913], [-4.557, 4.504, 0.913], [-1.519, 1.308, 1.02], [-4.557, 1.308, 1.02], [0.0, 0.099, 1.087], [-3.038, 0.099, 1.087], [-1.519, 2.918, 1.897], [-4.557, 2.918, 1.897], [0.0, 2.961, 2.931], [-3.038, 2.961, 2.931], [0.0, 5.772, 3.02], [-3.038, 5.772, 3.02], [-4.557, 0.006, 4.054], [-1.519, 0.006, 4.054], [0.0, 2.826, 4.864], [-3.038, 2.826, 4.864], [-4.557, 1.616, 4.931], [-1.519, 1.616, 4.931], [-4.557, 4.227, 5.032], [-1.519, 4.229, 5.042], [-3.045, 3.048, 6.872], [-6.066, 3.048, 6.872], [-6.069, 5.628, 7.014], [-3.042, 5.628, 7.014], [-4.556, 4.431, 7.03], [-1.517, 4.432, 7.049], [-2.983, 1.454, 7.87], [-0.052, 1.454, 7.87], [-1.518, 1.497, 8.891], [-4.556, 1.523, 8.877], [-4.556, 4.304, 9.017], [-1.517, 4.283, 9.062], [-3.047, 4.374, 10.033], [-6.064, 4.374, 10.034], [-4.555, 1.385, 10.722], [-6.006, 0.161, 10.989], [-3.105, 0.16, 10.989], [-5.875, 2.883, 11.226], [-3.235, 2.883, 11.224], [-1.517, 0.451, 12.023], [-6.024, 3.08, 12.889], [-3.084, 3.081, 12.888], [-1.516, 4.633, 13.858], [-4.555, 4.744, 13.954], [-1.517, 1.802, 14.201], [-4.551, 1.842, 14.385], [-3.014, 0.074, 15.337], [-0.019, 0.075, 15.334], [-4.553, 3.652, 16.037], [-1.516, 3.673, 16.065], [-3.009, 1.863, 16.996], [-6.101, 1.87, 16.975], [-3.049, 4.76, 17.584], [-6.058, 4.764, 17.59], [-4.559, 0.78, 18.494], [-1.511, 0.771, 18.518], [-3.03, 2.935, 19.247], [-6.079, 2.944, 19.224], [-4.54, 4.763, 20.162], [-1.532, 4.759, 20.156], [-4.581, 1.852, 20.745], [-1.489, 1.845, 20.765]]}}], "notes_on_the_results": {"notes": ["in cell 1 one or more of the contact's atoms have at least four O neighbours, as in their oxide, which the mixed layer's thickness can miss; the barrier is that of this reacted interface", "at electron barriers under 0.31 eV the Fermi level is inside r²SCAN's own conduction band, whose electrons may hold the barrier up", "the search could add or remove atoms at the chemical potentials given, as if from a reservoir, and the interface energy includes what that gained; had the two crystals been their only source, with pure elements left over, the same cells would give 1.37 J/m², or less if those elements reacted in turn", "the learned potential has this contact's own cell up to 5% from r²SCAN's, so its choice of cells, and the strain energy that the interface energy rests on, are less sure", "the valence edge is the highest level on the k-mesh, without spin–orbit coupling, so the gap and the hole barrier may be a little over this method's converged values"]}, "run_times": ["structure search with the learned potential PET-MAD, 3 runs (112 to 122 atoms): 499 to 1,117 s each on 16 vCPUs (AMD EPYC).", "r²SCAN relaxation, 2 runs (112 to 122 atoms): 451 to 527 s each on 16 vCPUs (AMD EPYC).", "r²SCAN single point (122 atoms): 952 s on 16 vCPUs (Intel Xeon).", "r²SCAN single point (112 atoms): 288 s on 16 vCPUs (AMD EPYC)."]}